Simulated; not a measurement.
{"formula": "Pd2GeO6", "space_group": "C2/m", "property": "lattice thermal conductivity", "of": {"temperature_K": 300}, "method": {"name": "the phonons' Boltzmann equation with three-phonon, four-phonon and isotope scattering, and wave-like tunnelling between branches, on forces from r²SCAN+rVV10", "program": "The DFT code, phono3py 4.13 and FourPhonon 1.3, with our own scripts for the force constants", "known_error": "In our test of r²SCAN+rVV10 near 300 K on 14 crystals of layers or chains, and none of molecules, it was typically a factor of 1.4 from the measured value, and mostly too high."}, "notes": ["The conductivity is a mean over directions, for the perfect lattice as it is at 0 K, whether or not that survives to this temperature.", "The force constants were fitted to the forces in 158 randomly displaced supercells, with Born charges found by perturbation theory with r²SCAN.", "Across weak bonds the value is the least sure: in three layered crystals, other random supercells moved it by 11 to 24%, and the ratio of the best direction to the worst by up to 37%.", "The strongest bonds set the cubic forces' share, which says little of a loosely held atom.", "The carriers' medians are weighted by the heat that each mode carries, and that of the free path needn't be the product of the other two. These medians follow whichever modes still carry the heat, so more scattering can raise them.", "The carriers' speed along a direction is only its part that way, and the figures that name no direction are of the mean.", "Branches are counted from the lowest at each wavevector.", "The phonons' mesh has 918 wavevectors, and a listed mode's share of the heat is that of all its equivalent wavevectors together. The modes nearest Γ also stand for the longer waves that the mesh misses, so their shares, and those of the lowest frequencies, depend on the mesh.", "The grains' walls are taken to scatter every phonon. The values by axis within one grain include tunnelling.", "The crystal is taken as perfectly ordered, and any mixing of its elements on one kind of site, as in a solid solution, would usually lower the conductivity, and greatly if their masses differ widely.", "An element's sites are numbered in the order in which the structure lists them.", "Wavevectors q are in the reciprocal axes of the conventional cell.", "The remaining notes are on the crystal's structure and ground state.", "In our tests on compounds of Rh, Ir, Pd, Pt or Au with oxygen or a halogen, the gap in r²SCAN+rVV10 was typically 30 to 50% narrower than HSE06's, which may itself be too wide."], "structure": {"cell": {"a": 12.231, "b": 2.971, "c": 5.565, "beta": 96.67}, "sites": [["Pd", "4i", 0.3362, 0, 0.6696], ["Ge", "2a", 0, 0, 0], ["O", "4i", 0.1545, 0, 0.0885], ["O", "4i", 0.1725, 0, 0.5713], ["O", "4i", 0.4984, 0, 0.7743]], "relaxed_in": "r²SCAN+rVV10", "starting_structure": "a calculated one from the Alexandria database"}, "values": {"conductivity_W_per_m_K": 71, "conductivity_by_axis_W_per_m_K": {"a": 55, "b": 100, "c": 43}, "principal_conductivities_W_per_m_K": [4.1, 100, 100], "isotopically_pure_conductivity_W_per_m_K": 75, "conductivity_in_100_nm_grains_W_per_m_K": 32, "conductivity_by_axis_within_one_100_nm_grain_W_per_m_K": {"a": 23, "b": 49, "c": 19}, "frequency_below_which_heat_is_carried_in_100_nm_grains_cm-1": {"50%": 136, "90%": 261}, "percent_of_heat_by_the_lowest_three_branches_in_100_nm_grains": 47, "lattice_thermal_diffusivity_mm2_per_s": 27, "isochoric_heat_capacity_MJ_per_m3_K": 2.59, "heat_carriers": {"median_free_path_nm": 100, "median_speed_km_per_s": 4.5, "median_lifetime_ps": 20, "percent_of_heat_capacity_that_carries_half_the_heat": 3.0}, "heat_carriers_along_the_best_direction": {"median_speed_km_per_s": 4.1, "median_lifetime_ps": 21, "percent_of_heat_capacity_that_carries_half_the_heat": 1.5}, "heat_carriers_along_the_worst_direction": {"median_speed_km_per_s": 1.5, "median_lifetime_ps": 44, "percent_of_heat_capacity_that_carries_half_the_heat": 0.35}, "frequency_below_which_heat_is_carried_cm-1": {"50%": 101, "90%": 227}, "percent_of_heat_by_frequency_cm-1": {"0 to 50": 18, "50 to 100": 32, "100 to 150": 23, "150 to 200": 12, "200 to 250": 9, "250 to 300": 3, "over 300": 3}, "percent_of_heat_by_branch": {"1": 12, "2": 22, "3": 28, "4": 13, "5": 10, "6": 5, "7 to 27": 9}, "modes_that_carry_the_most_heat": [{"branch": 3, "at": "q = (0, 0, 1/9)", "equivalent_wavevectors": 2, "frequency_cm-1": 39, "speed_km_per_s": 7.6, "lifetime_ps": 220, "percent_of_heat": 3.0}, {"branch": 3, "at": "q = (1/3, 0, 0)", "equivalent_wavevectors": 2, "frequency_cm-1": 57, "speed_km_per_s": 7.6, "lifetime_ps": 100, "percent_of_heat": 2.1}, {"branch": 3, "at": "q = (0, 1/17, 0)", "equivalent_wavevectors": 2, "frequency_cm-1": 49, "speed_km_per_s": 7.4, "lifetime_ps": 160, "percent_of_heat": 2.0}, {"branch": 3, "at": "q = (1/3, 1/17, −1/9)", "equivalent_wavevectors": 4, "frequency_cm-1": 58, "speed_km_per_s": 7.0, "lifetime_ps": 79, "percent_of_heat": 1.8}, {"branch": 2, "at": "q = (0, 1/17, 1/9)", "equivalent_wavevectors": 4, "frequency_cm-1": 40, "speed_km_per_s": 4.6, "lifetime_ps": 190, "percent_of_heat": 1.7}, {"branch": 3, "at": "q = (1/3, 1/17, 0)", "equivalent_wavevectors": 4, "frequency_cm-1": 76, "speed_km_per_s": 7.5, "lifetime_ps": 58, "percent_of_heat": 1.7}, {"branch": 3, "at": "q = (0, 1/17, 1/9)", "equivalent_wavevectors": 4, "frequency_cm-1": 62, "speed_km_per_s": 7.5, "lifetime_ps": 67, "percent_of_heat": 1.6}, {"branch": 2, "at": "q = (1/3, 1/17, 0)", "equivalent_wavevectors": 4, "frequency_cm-1": 46, "speed_km_per_s": 4.6, "lifetime_ps": 130, "percent_of_heat": 1.4}], "heat_capacity_weighted_anharmonic_linewidth_percent_of_frequency": 0.6, "cubic_forces_at_classical_thermal_displacements_percent_of_harmonic": 12, "four_phonon_percent_of_heat_carrying_phonons_scattering": 3, "tunnelling_percent_of_conductivity": 0}, "ground_state": {"method": "r²SCAN+rVV10", "program": "dft", "energy_above_hull_meV_per_atom": 76, "magnetic_order": "none"}, "notes_on_the_results": {"notes": ["The direction of the lowest principal value lies 38° from c.", "The conductivity would be 4% higher without four-phonon scattering, and 14% lower in the relaxation-time approximation.", "Our own correction for the longest sound waves, which phono3py's mesh samples poorly, gives 8% of the conductivity.", "By the fitted force constants, the lowest optical mode at Γ is 132 cm⁻¹, with 78% of its kinetic energy on Pd and 22% on O (10% on O1); and the lowest mode of the waves that double the cell, at q = (1, 0, 1/2), is 39 cm⁻¹, moving the atoms mostly along b, with 56% of its kinetic energy on Pd, 25% on O and 19% on Ge. Under 40 cm⁻¹ the fit can be off by tens of cm⁻¹, and can hide a weak instability. A mode can be low because its atoms are heavy, so these shares needn't show which atom is held most loosely.", "A separate calculation of its harmonic spectrum, by frozen waves, found no imaginary mode at its own wavevectors."]}, "run_times": {"this_property": ["Drawing of randomly displaced supercells: 2 s on 4 vCPUs (AMD EPYC).", "r²SCAN+rVV10 single point, 36 runs: from 13 s (27 atoms, 18 k-points) to 19 s (45 atoms, 2×2×2 k-mesh) on 4 vCPUs (AMD EPYC), summing to 9.4 min.", "r²SCAN+rVV10 single point, 126 runs: from 6 s (27 atoms, 24 k-points) to 18 s (45 atoms, 24 k-points) on 16 vCPUs (AMD EPYC), summing to 22 min.", "r²SCAN DFPT permittivity and Born charges with their ground state (9 atoms, 162 k-points, further k-points of its own for the field's response): 18 s on 16 vCPUs (AMD EPYC).", "phono3py and FourPhonon, phonon Boltzmann transport with three-phonon scattering and randomly sampled four-phonon processes, after a fit of force constants to given forces (9 atoms, 918 three-phonon q-points): 6.0 min on 16 vCPUs (AMD EPYC).", "Together these used 8.1 vCPU-hours."]}}